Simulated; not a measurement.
{"material": "amorphous SiO₂/largely crystalline HfO₂ with an oxide layer of Th", "family": "dipole layers between amorphous silica and largely crystalline hafnia", "design": {"dopant": "Th", "codopant": null, "share": 50}, "added_cations_1e14_per_cm2": {"Th": 7.26}, "method": "Learned potentials made this structure. NEP89 quenched the two films, and PET-MAD relaxed them, and then, with every mass set to 25 u, melted the middle of the stack at 5000 K, held it at 3200 K for 4.5 ps, cooled it to 1400 K in 9 ps and then to 100 K, and relaxed it. r²SCAN at 500 eV (PAW, Γ point, dipole correction) then relaxed it for up to 12 steps, towards 0.12 eV/Å. Atoms tagged 0 stayed where the potentials put them, and those tagged 2 moved as one body. The undoped stacks' and crystalline oxides' values were calculated beforehand in the DFT code, with the same PAW files. A threshold shift is the vacuum step of a blank, which is the same stack with a layer of HfO₂, less this stack's.", "check_against_measurements": "This method missed its check: for six elements, differences between mean shifts were 0.32 V off, where 0.25 was allowed and predicting no change gives 0.44. That supports a large change's direction, and not its size. The other quantities are unchecked. No measured shift was compared for Th.", "limits": "There is no silicon channel, gate metal or fixed charge, and the layer was put at the interface by hand. The potentials have no explicit long-range electrostatics. PET-MAD's energies favour large dipoles more than r²SCAN's do, so it probably exaggerates differences between layers. The slab's free faces can set its gap. The melt's height is fixed by an assumed volume for each oxide, which the added thickness mostly repeats.", "note": "This is one small glass. Its step scatters from glass to glass by 0.6 to 1.2 V, depending on the layer, so only the mean of many is a prediction. A state's shares are as the DFT code divides it among the atoms, and another division would give other shares.", "zero_of_the_shifts": "The blank only adds HfO₂ to HfO₂, which should shift nothing, yet its vacuum step lies 0.26 ± 0.05 V from that of the stack with no layer, for an unknown cause. So the zero of these shifts is unsure by about that much, and those from the blank were mostly more negative than the measured ones.", "threshold_shift_of_all_cells_V": {"mean": -0.469, "standard_error": 0.066, "cells": 127, "mean_from_the_stack_with_no_layer": -0.197}, "r2SCAN": {"vacuum_step_hafnia_less_silica_eV": -1.665, "slab_gap_eV": 3.95, "highest_filled_state_shares": {"O": 0.94, "Si": 0.0, "Hf": 0.04, "Th": 0.01}, "lowest_empty_state_shares": {"O": 0.39, "Si": 0.0, "Hf": 0.61, "Th": 0.0}, "threshold_shift_V": -0.025, "largest_force_left_eV_per_angstrom": 0.499, "dopants": {"Th": {"effective_coordination_number": 6.08, "oxygen_bond_angstrom": 2.346, "share_of_its_oxygens_on_Si": 0.42, "share_of_its_oxygens_on_Hf": 0.56}}, "Si_O_Si_bridges": 40, "oxygens_on_one_Si": 16, "O_O_bonds": 0}, "structure_from_the_learned_potentials": {"cell_angstrom": [10.5, 10.5, 30.0], "elements": "O O O O O O O O O Si O O Si Si O Si Si Si O O O O O O O Si O O O O O Si O O O O O O O O O O Si Si Si O Si O O O Si O O O Si Si O O Si Si Si O Si O Si Si O O Si O Si Si O Hf O O O O O O O Hf Hf O O O Hf Hf O Hf O O O Hf Hf O Hf O O O Hf O O O O O O Hf O O O O Hf O O Hf O Hf Hf O O O O Hf O Hf O O O O O Hf O Hf Hf O Hf Hf O Hf O Hf O O Th O Th Th O O O O O O Th O Th O Th O O O O Th O O O Th", "tags": "100100010010101110101101110110001101111000110010000000101110111110110000222121121221112121122211111112121211212221111122122112111222221221222122111111111111111111111111", "positions_angstrom": [[9.709, 10.386, 19.544], [7.977, 2.748, 7.051], [0.426, 9.484, 7.633], [1.486, 1.891, 13.258], [2.584, 2.646, 5.923], [4.185, 0.449, 6.384], [9.515, 9.741, 5.446], [0.278, 6.524, 12.118], [2.039, 4.202, 7.949], [7.746, 1.691, 8.246], [1.052, 4.069, 12.084], [6.371, 1.012, 7.789], [3.142, 1.759, 9.38], [0.568, 9.525, 6.007], [6.315, 9.629, 13.316], [5.088, 4.439, 9.554], [1.557, 5.566, 11.688], [9.56, 9.828, 8.421], [6.446, 0.044, 10.414], [1.297, 8.131, 5.509], [8.717, 6.225, 10.192], [3.914, 0.448, 9.904], [8.597, 4.931, 5.809], [0.256, 9.689, 12.559], [7.63, 2.196, 9.781], [2.644, 0.707, 17.16], [0.085, 3.268, 6.421], [9.508, 2.634, 14.301], [5.243, 4.561, 13.784], [8.351, 9.051, 7.665], [9.152, 0.88, 8.251], [5.559, 10.349, 7.042], [2.689, 9.657, 16.607], [3.013, 5.715, 12.442], [2.138, 6.81, 7.685], [2.027, 2.148, 10.506], [9.812, 9.374, 9.948], [8.659, 0.454, 11.642], [3.544, 3.156, 12.347], [9.245, 4.48, 8.393], [2.243, 1.184, 8.076], [7.773, 6.522, 7.76], [9.13, 6.64, 11.681], [4.829, 9.133, 12.837], [9.147, 3.828, 6.885], [1.614, 5.299, 5.626], [4.282, 4.589, 12.494], [8.038, 7.598, 5.424], [1.598, 0.23, 5.674], [6.657, 4.666, 9.02], [1.607, 3.85, 6.431], [4.051, 5.562, 8.943], [10.165, 6.702, 6.789], [6.602, 9.758, 5.902], [7.341, 1.231, 11.088], [1.216, 6.734, 6.35], [0.035, 9.158, 15.883], [5.193, 4.75, 11.148], [5.085, 9.837, 9.904], [2.69, 1.112, 6.506], [7.728, 0.815, 17.034], [1.691, 5.752, 10.098], [9.526, 9.604, 11.538], [4.769, 8.819, 11.183], [2.026, 2.733, 12.021], [8.066, 5.465, 8.941], [4.309, 2.978, 9.254], [8.79, 8.192, 12.022], [8.619, 6.443, 6.388], [5.19, 9.317, 8.274], [2.451, 5.576, 8.698], [8.099, 9.102, 6.053], [5.495, 3.913, 22.759], [4.025, 7.414, 24.146], [2.729, 2.167, 24.521], [5.239, 3.783, 18.485], [5.172, 9.163, 24.572], [6.951, 7.526, 18.716], [7.518, 5.07, 18.515], [8.024, 3.915, 22.569], [1.489, 6.067, 15.695], [6.611, 5.663, 23.05], [1.361, 2.166, 23.047], [1.574, 2.134, 20.88], [7.852, 2.388, 18.948], [9.813, 7.399, 19.771], [1.362, 9.165, 23.044], [0.363, 5.668, 18.804], [10.423, 2.163, 24.573], [5.672, 9.052, 18.486], [5.282, 8.715, 16.586], [2.73, 9.168, 24.519], [2.728, 5.67, 24.52], [4.025, 0.413, 24.149], [7.953, 3.824, 20.38], [2.036, 9.158, 20.793], [2.832, 3.898, 20.428], [6.904, 5.686, 20.886], [9.9, 6.857, 17.295], [6.864, 2.219, 12.249], [6.628, 8.667, 15.056], [2.775, 7.415, 22.562], [7.107, 4.284, 15.714], [5.17, 5.663, 24.572], [4.091, 5.474, 20.295], [7.979, 5.666, 24.526], [6.562, 2.086, 20.918], [5.608, 1.866, 18.894], [0.245, 3.916, 22.76], [7.131, 9.194, 20.865], [0.246, 7.416, 22.759], [10.423, 9.165, 24.572], [9.276, 7.415, 24.152], [7.607, 10.074, 16.002], [9.292, 2.175, 20.914], [5.564, 5.785, 18.86], [1.936, 8.116, 14.255], [2.873, 0.548, 20.45], [4.024, 3.913, 24.15], [8.025, 0.415, 22.567], [9.724, 4.542, 20.006], [7.981, 2.167, 24.527], [8.026, 7.414, 22.568], [8.391, 5.468, 16.702], [1.559, 5.704, 20.859], [6.612, 2.165, 23.052], [9.298, 1.156, 17.176], [7.881, 7.18, 15.48], [4.608, 10.475, 19.498], [2.775, 0.416, 22.563], [5.497, 0.415, 22.76], [9.278, 0.414, 24.15], [0.246, 0.415, 22.756], [1.36, 5.667, 23.046], [2.814, 7.276, 20.384], [5.172, 2.164, 24.576], [6.613, 9.165, 23.049], [8.093, 0.626, 20.457], [5.499, 7.414, 22.759], [9.275, 3.914, 24.153], [7.98, 9.168, 24.525], [8.003, 7.404, 20.449], [2.772, 3.915, 22.565], [10.422, 5.665, 24.574], [10.396, 2.281, 18.883], [10.033, 4.223, 17.392], [1.614, 10.362, 14.199], [0.74, 3.574, 15.297], [4.786, 7.868, 13.994], [4.793, 5.89, 16.993], [4.46, 7.691, 19.286], [4.01, 2.283, 20.224], [3.618, 10.12, 13.244], [9.558, 5.154, 14.984], [3.334, 7.347, 15.761], [2.942, 3.846, 15.362], [10.336, 7.272, 14.711], [1.822, 0.562, 18.622], [0.207, 8.98, 18.072], [1.706, 4.031, 18.788], [6.485, 1.846, 16.808], [4.002, 1.555, 17.373], [8.349, 5.699, 12.682], [4.912, 3.643, 16.076], [7.074, 0.12, 18.521], [1.587, 1.472, 16.189], [1.774, 7.258, 18.623], [7.819, 3.753, 13.605]]}, "structure_after_r2SCAN": {"cell_angstrom": [10.5, 10.5, 30.0], "elements": "O O O O O O O O O Si O O Si Si O Si Si Si O O O O O O O Si O O O O O Si O O O O O O O O O O Si Si Si O Si O O O Si O O O Si Si O O Si Si Si O Si O Si Si O O Si O Si Si O Hf O O O O O O O Hf Hf O O O Hf Hf O Hf O O O Hf Hf O Hf O O O Hf O O O O O O Hf O O O O Hf O O Hf O Hf Hf O O O O Hf O Hf O O O O O Hf O Hf Hf O Hf Hf O Hf O Hf O O Th O Th Th O O O O O O Th O Th O Th O O O O Th O O O Th", "tags": "100100010010101110101101110110001101111000110010000000101110111110110000222121121221112121122211111112121211212221111122122112111222221221222122111111111111111111111111", "positions_angstrom": [[9.204, 10.12, 19.297], [7.977, 2.748, 7.051], [0.426, 9.484, 7.633], [1.521, 1.775, 13.284], [2.584, 2.646, 5.923], [4.185, 0.449, 6.384], [9.515, 9.741, 5.446], [0.132, 6.404, 12.077], [2.039, 4.202, 7.949], [7.746, 1.691, 8.246], [0.974, 3.951, 12.047], [6.371, 1.012, 7.789], [3.128, 1.747, 9.381], [0.568, 9.525, 6.007], [6.131, 9.417, 13.242], [5.079, 4.429, 9.53], [1.4, 5.468, 11.646], [9.56, 9.828, 8.421], [6.43, -0.048, 10.38], [1.297, 8.131, 5.509], [8.72, 6.28, 10.136], [3.928, 0.462, 9.896], [8.597, 4.931, 5.809], [0.23, 9.709, 12.463], [7.583, 2.175, 9.785], [2.125, 0.759, 17.098], [0.085, 3.268, 6.421], [9.307, 2.586, 13.807], [5.002, 4.677, 13.774], [8.351, 9.051, 7.665], [9.152, 0.88, 8.251], [5.559, 10.349, 7.042], [2.42, 9.838, 16.442], [2.853, 5.645, 12.443], [2.138, 6.81, 7.685], [1.968, 2.073, 10.483], [9.778, 9.357, 9.936], [8.579, 0.452, 11.629], [3.496, 3.11, 12.228], [9.245, 4.48, 8.393], [2.243, 1.184, 8.076], [7.773, 6.522, 7.76], [9.014, 6.67, 11.643], [4.683, 8.944, 12.638], [9.147, 3.828, 6.885], [1.614, 5.299, 5.626], [4.174, 4.555, 12.408], [8.038, 7.598, 5.424], [1.598, 0.23, 5.674], [6.657, 4.666, 9.02], [1.607, 3.85, 6.431], [4.051, 5.562, 8.943], [10.165, 6.702, 6.789], [6.602, 9.758, 5.902], [7.242, 1.177, 11.061], [1.216, 6.734, 6.35], [-0.243, 8.946, 15.8], [5.154, 4.756, 11.133], [5.05, 9.807, 9.855], [2.69, 1.112, 6.506], [7.177, 0.462, 16.982], [1.651, 5.695, 10.086], [9.467, 9.625, 11.508], [4.674, 8.705, 10.999], [1.97, 2.611, 12.01], [8.066, 5.465, 8.941], [4.279, 2.983, 9.248], [8.736, 8.219, 12.012], [8.619, 6.443, 6.388], [5.19, 9.317, 8.274], [2.451, 5.576, 8.698], [8.099, 9.102, 6.053], [4.984, 3.617, 22.564], [3.515, 7.118, 23.951], [2.219, 1.871, 24.326], [4.95, 3.524, 18.433], [4.661, 8.867, 24.377], [6.397, 7.355, 18.512], [7.133, 4.942, 18.399], [7.514, 3.619, 22.374], [1.022, 5.73, 15.426], [6.101, 5.367, 22.854], [0.85, 1.87, 22.851], [1.077, 1.865, 20.713], [7.355, 2.132, 18.73], [9.308, 7.116, 19.596], [0.851, 8.869, 22.849], [-0.123, 5.379, 18.657], [9.912, 1.867, 24.378], [5.045, 8.77, 18.05], [4.65, 8.135, 16.211], [2.22, 8.872, 24.324], [2.218, 5.373, 24.325], [3.514, 0.117, 23.954], [7.453, 3.541, 20.174], [1.529, 8.873, 20.558], [2.325, 3.609, 20.249], [6.37, 5.414, 20.705], [9.486, 6.612, 17.105], [6.619, 2.122, 12.184], [6.172, 8.275, 14.89], [2.264, 7.119, 22.366], [6.809, 3.837, 15.609], [4.659, 5.367, 24.376], [3.578, 5.202, 20.074], [7.469, 5.37, 24.33], [6.087, 1.773, 20.741], [5.095, 1.576, 18.819], [-0.266, 3.62, 22.564], [6.686, 8.898, 20.756], [-0.265, 7.12, 22.564], [9.913, 8.869, 24.377], [8.765, 7.119, 23.956], [6.986, 9.576, 16.148], [8.788, 1.887, 20.69], [5.095, 5.545, 18.684], [1.653, 7.843, 14.158], [2.365, 0.279, 20.271], [3.513, 3.616, 23.954], [7.515, 0.119, 22.372], [9.244, 4.218, 19.828], [7.471, 1.871, 24.331], [7.516, 7.118, 22.372], [7.961, 5.203, 16.554], [1.069, 5.405, 20.687], [6.102, 1.869, 22.856], [8.712, 0.899, 16.936], [7.451, 6.84, 15.314], [3.994, 10.197, 19.137], [2.264, 0.119, 22.368], [4.986, 0.119, 22.564], [8.767, 0.118, 23.955], [-0.264, 0.119, 22.56], [0.85, 5.37, 22.85], [2.36, 6.973, 20.191], [4.661, 1.868, 24.381], [6.102, 8.868, 22.854], [7.618, 0.306, 20.289], [4.988, 7.118, 22.563], [8.764, 3.618, 23.958], [7.47, 8.871, 24.329], [7.475, 7.126, 20.216], [2.262, 3.619, 22.37], [9.912, 5.369, 24.379], [9.856, 2.028, 18.617], [9.575, 3.974, 17.214], [1.561, 10.086, 14.161], [0.404, 3.427, 15.041], [4.595, 7.544, 13.551], [4.477, 5.463, 16.789], [3.956, 7.436, 19.027], [3.535, 1.993, 20.146], [3.498, 9.935, 13.097], [9.132, 4.932, 14.839], [3.099, 6.392, 15.01], [2.749, 3.976, 15.046], [9.938, 7.086, 14.656], [1.281, 0.401, 18.501], [-0.165, 8.699, 17.988], [1.226, 3.745, 18.608], [5.875, 1.401, 16.681], [3.396, 1.712, 17.363], [8.138, 5.794, 12.61], [4.614, 3.304, 15.984], [6.504, -0.168, 18.478], [1.007, 1.537, 16.213], [1.295, 6.929, 18.496], [7.56, 3.755, 13.435]]}, "run_times": ["melt and quench of 2 cells with the learned potential PET-MAD, 64 runs (168 atoms): 2,776 to 5,001 s each on 4 vCPUs (AMD EPYC, Intel Xeon).", "r²SCAN relaxation, 127 runs (168 atoms): 162 to 802 s each on 16 vCPUs (AMD EPYC, Intel Xeon).", "HSE06 single point, 4 runs (168 atoms): 509 to 933 s each on 16 vCPUs (AMD EPYC, Intel Xeon)."]}